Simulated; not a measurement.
{"material": "amorphous SiO₂/largely crystalline HfO₂ with an oxide layer of 50% Ga and 50% Y", "family": "dipole layers between amorphous silica and largely crystalline hafnia", "design": {"dopant": "Ga", "codopant": "Y", "share": 50}, "added_cations_1e14_per_cm2": {"Ga": 3.63, "Y": 3.63}, "method": "Learned potentials made this structure. NEP89 quenched the two films, and PET-MAD relaxed them, and then, with every mass set to 25 u, melted the middle of the stack at 5000 K, held it at 3200 K for 4.5 ps, cooled it to 1400 K in 9 ps and then to 100 K, and relaxed it. r²SCAN at 500 eV (PAW, Γ point, dipole correction) then relaxed it for up to 12 steps, towards 0.12 eV/Å. Atoms tagged 0 stayed where the potentials put them, and those tagged 2 moved as one body. The undoped stacks' and crystalline oxides' values were calculated beforehand in the DFT code, with the same PAW files. A threshold shift is the vacuum step of a blank, which is the same stack with a layer of HfO₂, less this stack's.", "check_against_measurements": "This method missed its check: for six elements, differences between mean shifts were 0.32 V off, where 0.25 was allowed and predicting no change gives 0.44. That supports a large change's direction, and not its size. The other quantities are unchecked. No measured shift was compared for Ga. Measured with Y alone, in other stacks: −0.14 V for 0.1 nm of its oxide, and −0.22 V for 0.7 nm (Zheng et al., IEEE Transactions on Electron Devices, 2022).", "limits": "There is no silicon channel, gate metal or fixed charge, and the layer was put at the interface by hand. The potentials have no explicit long-range electrostatics. PET-MAD's energies favour large dipoles more than r²SCAN's do, so it probably exaggerates differences between layers. The slab's free faces can set its gap. The melt's height is fixed by an assumed volume for each oxide, which the added thickness mostly repeats.", "note": "This is one small glass. Its step scatters from glass to glass by 0.6 to 1.2 V, depending on the layer, so only the mean of many is a prediction. A state's shares are as the DFT code divides it among the atoms, and another division would give other shares.", "zero_of_the_shifts": "The blank only adds HfO₂ to HfO₂, which should shift nothing, yet its vacuum step lies 0.26 ± 0.05 V from that of the stack with no layer, for an unknown cause. So the zero of these shifts is unsure by about that much, and those from the blank were mostly more negative than the measured ones. This layer's mean shift is negative from the blank and positive from the stack with no layer, so the calculation doesn't show which way it moves a threshold.", "threshold_shift_of_all_cells_V": {"mean": -0.249, "standard_error": 0.071, "cells": 126, "mean_from_the_stack_with_no_layer": 0.009}, "r2SCAN": {"vacuum_step_hafnia_less_silica_eV": -1.987, "slab_gap_eV": 3.998, "highest_filled_state_shares": {"Si": 0.02, "O": 0.96, "Hf": 0.0, "Y": 0.0, "Ga": 0.01}, "lowest_empty_state_shares": {"Si": 0.04, "O": 0.56, "Hf": 0.06, "Y": 0.09, "Ga": 0.25}, "threshold_shift_V": 0.72, "largest_force_left_eV_per_angstrom": 0.939, "dopants": {"Ga": {"effective_coordination_number": 4.09, "oxygen_bond_angstrom": 1.878, "share_of_its_oxygens_on_Si": 0.57, "share_of_its_oxygens_on_Hf": 0.29}, "Y": {"effective_coordination_number": 4.41, "oxygen_bond_angstrom": 2.252, "share_of_its_oxygens_on_Si": 0.44, "share_of_its_oxygens_on_Hf": 0.61}}, "Si_O_Si_bridges": 41, "oxygens_on_one_Si": 14, "O_O_bonds": 0}, "structure_from_the_learned_potentials": {"cell_angstrom": [10.5, 10.5, 29.0], "elements": "Si O Si O O O O O O Si O O Si O O O Si O O O Si O O O Si O O O O O Si O Si Si Si Si Si Si O O O O O Si Si O O O Si O O Si O Si Si O O Si O Si O O O O Si O O O O O Si O O O O Hf O O O O Hf O O Hf O Hf Hf O O O O O Hf O Hf O Hf O Hf Hf Hf O Hf O Hf O Hf O Hf O O Hf O O Hf O Hf O O O O O O Hf Hf Hf Hf O O O O Hf O O O O O O O O O Hf O O O O Y O O Ga O O Ga Ga O O O O O O Y Y Ga Y", "tags": "11010110011110111000000011111010111100011100100100101001100110111001000112222112122212121111211211121212221122211211221112111221122222221111221211111111111111111111", "positions_angstrom": [[1.522, 5.564, 12.827], [7.262, 8.983, 15.405], [9.562, 9.841, 6.556], [5.882, 6.623, 18.004], [8.583, 8.67, 5.948], [9.279, 1.831, 13.993], [0.847, 2.181, 12.418], [3.155, 3.699, 8.111], [9.185, 4.072, 5.851], [3.556, 6.811, 11.004], [1.24, 9.868, 9.925], [9.838, 0.221, 11.757], [7.885, 7.984, 9.776], [2.905, 9.26, 7.843], [3.84, 0.132, 9.991], [5.716, 3.311, 10.049], [2.78, 9.503, 9.465], [1.441, 1.63, 7.546], [7.373, 2.01, 6.03], [2.531, 6.176, 7.561], [7.741, 3.559, 6.482], [5.068, 5.57, 7.84], [2.299, 7.861, 5.62], [6.284, 1.317, 8.302], [10.361, 1.08, 13.031], [1.197, 2.928, 9.828], [9.228, 8.926, 9.868], [3.249, 2.29, 11.258], [9.407, 4.142, 15.33], [8.574, 0.166, 7.573], [6.084, 7.976, 12.18], [7.752, 3.458, 8.137], [4.003, 0.893, 11.435], [6.875, 2.566, 9.161], [6.42, 2.686, 11.451], [9.338, 2.518, 15.499], [7.122, 0.737, 7.045], [2.515, 6.272, 5.943], [0.587, 4.054, 7.566], [3.197, 0.035, 12.543], [6.936, 3.791, 12.477], [3.49, 5.578, 9.962], [2.121, 0.061, 5.642], [1.067, 1.28, 5.978], [7.972, 7.764, 14.652], [4.037, 5.784, 5.466], [10.129, 0.573, 5.643], [3.295, 8.146, 10.161], [3.575, 5.255, 8.395], [0.416, 9.106, 7.067], [7.304, 7.274, 13.154], [7.108, 8.424, 6.647], [2.458, 6.767, 12.183], [5.492, 5.781, 6.28], [1.964, 9.177, 6.517], [6.787, 8.622, 10.868], [5.367, 8.94, 13.239], [1.657, 3.068, 8.283], [7.347, 8.009, 8.206], [1.793, 2.909, 11.334], [8.156, 6.497, 10.327], [6.373, 9.893, 6.487], [5.047, 6.824, 11.695], [2.048, 5.452, 14.355], [10.418, 9.477, 10.825], [0.985, 2.749, 5.268], [1.237, 5.369, 5.395], [7.702, 2.119, 10.515], [6.233, 7.219, 6.014], [6.572, 4.59, 5.954], [0.334, 4.105, 5.966], [5.506, 1.39, 11.923], [10.424, 5.66, 12.714], [2.335, 8.108, 21.911], [0.572, 3.175, 23.726], [4.084, 6.995, 22.198], [5.829, 5.588, 21.712], [9.344, 3.827, 18.046], [4.15, 4.186, 19.623], [7.588, 0.368, 23.663], [5.745, 0.107, 19.576], [4.08, 3.179, 23.724], [0.578, 0.366, 23.669], [4.077, 1.744, 22.2], [6.118, 4.033, 17.927], [0.584, 6.992, 22.204], [9.315, 5.216, 19.64], [7.576, 3.178, 23.722], [7.606, 4.126, 19.92], [2.171, 8.507, 14.583], [5.875, 9.214, 17.835], [9.133, 6.445, 17.969], [9.326, 4.328, 23.299], [9.316, 1.32, 18.366], [5.906, 5.289, 19.627], [2.322, 0.331, 21.714], [9.35, 10.386, 19.655], [0.736, 1.45, 20.023], [7.648, 2.63, 18.358], [2.326, 4.327, 23.299], [2.35, 0.071, 19.556], [5.828, 2.859, 21.904], [0.552, 7.827, 18.304], [4.076, 5.619, 23.666], [0.574, 1.741, 22.197], [4.09, 8.427, 23.726], [7.554, 7.974, 18.361], [2.031, 4.355, 11.918], [5.829, 4.329, 23.293], [7.583, 8.428, 23.724], [5.834, 8.111, 21.903], [4.076, 7.804, 18.24], [0.422, 6.695, 20.01], [9.327, 5.588, 21.719], [2.311, 5.186, 19.638], [2.201, 3.839, 18.076], [9.337, 9.58, 23.295], [9.337, 8.109, 21.911], [5.781, 1.392, 17.939], [0.236, 1.999, 16.274], [0.654, 9.388, 19.76], [0.588, 8.424, 23.732], [7.783, 6.386, 15.574], [4.044, 2.837, 18.048], [0.534, 2.644, 18.345], [7.579, 1.744, 22.193], [5.836, 9.577, 23.294], [7.577, 6.736, 20.016], [4.071, 1.418, 20.004], [5.831, 0.335, 21.712], [7.575, 5.62, 23.671], [7.584, 6.994, 22.198], [4.08, 0.368, 23.668], [2.325, 2.856, 21.914], [9.332, 0.334, 21.708], [2.32, 5.583, 21.716], [2.422, 1.322, 17.893], [4.281, 3.532, 16.254], [9.314, 8.983, 18.037], [9.55, 7.981, 14.48], [0.578, 5.616, 23.676], [2.335, 9.577, 23.3], [7.404, 1.445, 20.037], [9.326, 2.862, 21.906], [2.352, 6.705, 18.366], [4.047, 10.462, 15.41], [8.412, 5.425, 12.11], [3.954, 6.884, 16.271], [7.511, 9.4, 19.796], [9.518, 5.734, 16.196], [0.597, 6.778, 16.418], [0.346, 8.367, 11.904], [0.499, 8.702, 13.643], [2.258, 6.788, 15.522], [4.245, 6.725, 20.017], [0.616, 0.037, 14.075], [0.539, 4.141, 19.893], [4.014, 9.378, 19.592], [2.129, 9.15, 17.647], [7.901, 2.063, 16.242], [1.91, 0.196, 16.009], [6.166, 0.188, 16.043], [3.75, 9.45, 13.858], [5.522, 5.255, 16.162]]}, "structure_after_r2SCAN": {"cell_angstrom": [10.5, 10.5, 29.0], "elements": "Si O Si O O O O O O Si O O Si O O O Si O O O Si O O O Si O O O O O Si O Si Si Si Si Si Si O O O O O Si Si O O O Si O O Si O Si Si O O Si O Si O O O O Si O O O O O Si O O O O Hf O O O O Hf O O Hf O Hf Hf O O O O O Hf O Hf O Hf O Hf Hf Hf O Hf O Hf O Hf O Hf O O Hf O O Hf O Hf O O O O O O Hf Hf Hf Hf O O O O Hf O O O O O O O O O Hf O O O O Y O O Ga O O Ga Ga O O O O O O Y Y Ga Y", "tags": "11010110011110111000000011111010111100011100100100101001100110111001000112222112122212121111211211121212221122211211221112111221122222221111221211111111111111111111", "positions_angstrom": [[1.495, 5.598, 12.74], [7.143, 8.425, 15.654], [9.562, 9.841, 6.556], [5.806, 6.512, 17.508], [8.583, 8.67, 5.948], [8.989, 1.47, 13.607], [0.643, 2.162, 12.322], [3.155, 3.699, 8.111], [9.185, 4.072, 5.851], [3.582, 6.896, 10.952], [1.258, 9.909, 9.79], [9.736, 0.153, 11.382], [7.908, 7.929, 9.74], [2.905, 9.26, 7.843], [3.776, 0.318, 9.922], [5.652, 3.335, 10.001], [2.81, 9.592, 9.426], [1.441, 1.63, 7.546], [7.373, 2.01, 6.03], [2.531, 6.176, 7.561], [7.741, 3.559, 6.482], [5.068, 5.57, 7.84], [2.299, 7.861, 5.62], [6.284, 1.317, 8.302], [10.214, 0.91, 12.708], [1.146, 2.772, 9.769], [9.282, 8.792, 9.618], [3.138, 2.387, 11.442], [9.33, 3.883, 14.634], [8.574, 0.166, 7.573], [6.138, 8.085, 12.115], [7.752, 3.458, 8.137], [3.934, 0.986, 11.409], [6.849, 2.584, 9.154], [6.338, 2.778, 11.435], [9.164, 2.304, 15.013], [7.122, 0.737, 7.045], [2.515, 6.272, 5.943], [0.587, 4.054, 7.566], [3.191, -0.038, 12.408], [6.795, 3.891, 12.49], [3.528, 5.638, 9.953], [2.121, 0.061, 5.642], [1.067, 1.28, 5.978], [8.002, 7.569, 14.55], [4.037, 5.784, 5.466], [10.129, 0.573, 5.643], [3.367, 8.272, 10.172], [3.575, 5.255, 8.395], [0.416, 9.106, 7.067], [7.329, 7.348, 13.027], [7.108, 8.424, 6.647], [2.476, 6.762, 12.107], [5.492, 5.781, 6.28], [1.964, 9.177, 6.517], [6.841, 8.694, 10.794], [5.468, 9.061, 13.242], [1.657, 3.068, 8.283], [7.347, 8.009, 8.206], [1.632, 2.893, 11.29], [8.136, 6.476, 10.41], [6.373, 9.893, 6.487], [5.036, 6.963, 11.716], [2.238, 5.209, 14.132], [10.422, 9.409, 10.567], [0.985, 2.749, 5.268], [1.237, 5.369, 5.395], [7.652, 2.215, 10.554], [6.233, 7.219, 6.014], [6.572, 4.59, 5.954], [0.334, 4.105, 5.966], [5.429, 1.481, 11.91], [10.43, 6.024, 12.957], [2.193, 7.928, 21.406], [0.43, 2.995, 23.221], [3.942, 6.814, 21.692], [5.687, 5.408, 21.207], [9.238, 3.886, 17.351], [4.01, 4.094, 19.078], [7.446, 0.188, 23.158], [5.561, -0.004, 19.087], [3.938, 2.999, 23.219], [0.436, 0.186, 23.163], [3.935, 1.563, 21.694], [5.999, 3.942, 17.408], [0.442, 6.812, 21.699], [9.163, 5.156, 19.124], [7.433, 2.997, 23.217], [7.524, 3.976, 19.376], [2.072, 8.344, 14.336], [5.616, 9.132, 17.446], [8.984, 6.454, 17.51], [9.184, 4.147, 22.794], [9.188, 1.357, 17.956], [5.813, 5.169, 19.11], [2.18, 0.151, 21.209], [9.188, 10.307, 19.149], [0.607, 1.335, 19.525], [7.474, 2.514, 17.842], [2.183, 4.146, 22.794], [2.143, -0.078, 19.047], [5.685, 2.679, 21.399], [0.36, 7.751, 17.825], [3.934, 5.438, 23.16], [0.431, 1.561, 21.692], [3.948, 8.246, 23.221], [7.42, 7.928, 17.785], [1.559, 4.452, 11.605], [5.686, 4.148, 22.788], [7.441, 8.247, 23.218], [5.692, 7.931, 21.397], [4.044, 7.688, 17.803], [0.309, 6.556, 19.51], [9.184, 5.407, 21.213], [2.159, 5.112, 19.097], [2.067, 3.813, 17.525], [9.194, 9.399, 22.79], [9.195, 7.929, 21.405], [5.659, 1.282, 17.425], [0.061, 1.84, 15.804], [0.458, 9.252, 19.366], [0.446, 8.244, 23.226], [7.905, 5.988, 15.035], [3.894, 2.727, 17.546], [0.431, 2.562, 17.842], [7.437, 1.563, 21.688], [5.694, 9.396, 22.789], [7.436, 6.586, 19.535], [3.93, 1.297, 19.5], [5.689, 0.154, 21.207], [7.432, 5.44, 23.166], [7.441, 6.814, 21.693], [3.938, 0.188, 23.162], [2.183, 2.675, 21.409], [9.19, 0.154, 21.202], [2.178, 5.403, 21.211], [2.252, 1.294, 17.432], [4.179, 3.392, 15.754], [9.198, 8.98, 17.547], [9.438, 8.238, 14.417], [0.436, 5.436, 23.171], [2.193, 9.397, 22.794], [7.238, 1.31, 19.53], [9.184, 2.681, 21.4], [2.234, 6.701, 17.879], [3.91, 10.317, 15.189], [8.451, 5.4, 12.217], [3.908, 6.792, 15.86], [7.362, 9.295, 19.261], [9.477, 5.253, 15.914], [0.471, 6.456, 16.048], [0.345, 8.3, 11.63], [0.408, 8.496, 13.383], [2.165, 6.594, 15.292], [4.137, 6.573, 19.523], [0.543, -0.114, 13.679], [0.374, 4.026, 19.341], [3.803, 9.248, 19.145], [1.797, 9.175, 17.207], [7.749, 1.92, 15.802], [1.726, 0.138, 15.571], [6.012, -0.063, 15.594], [3.661, 9.271, 13.66], [5.39, 5.093, 15.598]]}, "run_times": ["melt and quench of 2 cells with the learned potential PET-MAD, 64 runs (164 atoms): 1,965 to 5,488 s each on 4 vCPUs (AMD EPYC, Intel Xeon).", "r²SCAN relaxation, 127 runs (164 atoms): 103 to 983 s each on 16 vCPUs (AMD EPYC, Intel Xeon).", "HSE06 single point, 4 runs (164 atoms): 441 to 606 s each on 16 vCPUs (AMD EPYC)."]}